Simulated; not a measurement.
{"formula": "GaHfF5", "space_group": "C2/c", "property": "large polarons", "method": {"name": "r²SCAN, by Fröhlich's model and Feynman's solution of it, from the band masses, the Born charges and the vibrations at Γ", "program": "dft", "known_error": "In our tests on six simple semiconductors and halides, the electrons' coupling lay within 20% of the value that follows from measurements in five (listed by Devreese, arXiv:cond-mat/0004497) and was half of it in CuCl (whose measured phonon we took from memory), and holes, edges of d or f bands and compounds of Pb, Bi or Po weren't tested."}, "notes": ["The values leave out spin–orbit coupling.", "The remaining notes are on the crystal's structure and ground state.", "The gap of a halide in r²SCAN is typically 25 to 35% too narrow, by our tests."], "caution": "The crystal's structure or ground state is in some doubt; see the notes after the results.", "values": {"electron_frohlich_coupling": null, "electron_polaron_binding_meV": null, "electron_polaron_mass_m_e": null, "hole_frohlich_coupling": null, "hole_polaron_binding_meV": null, "hole_polaron_mass_m_e": null, "mean_longitudinal_polar_phonon_meV": null}, "structure": {"cell": {"a": 8.236, "b": 7.667, "c": 7.874, "beta": 101.73}, "sites": [["Ga", "4e", 0, 0.4652, 0.25], ["Hf", "4a", 0, 0, 0], ["F", "4e", 0, 0.9165, 0.25], ["F", "8f", 0.0661, 0.2351, 0.0988], ["F", "8f", 0.235, 0.0642, 0.5301]], "relaxed_in": "r²SCAN", "starting_structure": "a calculated one from the Alexandria database"}, "ground_state": {"method": "r²SCAN", "program": "dft", "energy_above_hull_meV_per_atom": 158, "magnetic_order": "none"}, "notes_on_the_results": {"notes": ["A vibration at Γ is imaginary, at 46i cm⁻¹, so the crystal would distort. That vibration's kinetic energy is 94% F. The model can't be solved with that vibration. ε∞, which doesn't depend on the vibrations, is 2.54.", "The remaining notes are on the crystal's structure and ground state.", "The crystal's relaxation moved far from the starting structure."]}, "run_times": {"this_property": ["r²SCAN DFPT Γ-point phonons, permittivity and Born charges with their ground state (14 atoms, 45 k-points, further k-points of its own for the field's response): 47 s on 16 vCPUs (Intel Xeon).", "r²SCAN single point with band energies (14 atoms, 45 k-points, bands at 105 k-points): 12 s on 16 vCPUs (Intel Xeon).", "r²SCAN single point with band energies, 3 runs (14 atoms, 45 k-points): from 19 s (bands at 35 k-points) to 21 s (bands at 23 k-points) on 4 vCPUs (Intel Xeon), summing to 60 s.", "Together these used 20 vCPU-minutes."]}}